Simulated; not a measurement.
{"formula": "Mg2InSbN4", "space_group": "Pmn2_1", "property": "point defect", "of": {"defect": "In on Mg's site"}, "method": {"name": "DD-RSH-CAM supercell at one k-point, with the atoms held where r²SCAN left them after a search in PBEsol, and corrected for its size", "program": "VASP 6.6.1, with our DFT code for the band gap and the permittivities, and pydefect 0.10.1 for the correction", "known_error": "This sort of defect wasn't checked systematically, but donors' levels deeper than 0.1 eV were 0.4 eV from measured ones on average, and anion vacancies' 0.2 eV."}, "notes": ["Charges from +1 to −1 were calculated, in a supercell of 64 atoms whose images lie 10.6 Å apart. There, at one mean-value k-point, away from Γ, VASP relaxed ten defect structures with PBEsol, and then, with r²SCAN, the best at each charge that the defect held. A relaxation stops, often at its first step in the second functional, once it is predicted to gain under 4 meV more in the first or 8 meV in the second, and that gain is counted. One that runs out of steps may have up to 50 meV left. The size correction (after Kumagai and Oba) uses a static permittivity of 8.4 to 10.4 by axis.", "Only the nearest neighbours are listed, so longer bonds may be left out.", "A shallow level's depth isn't the hybrid's own, since the model takes its mass and permittivity from the study in r²SCAN.", "The remaining notes are on the crystal's structure and ground state.", "The gap in r²SCAN is typically 20 to 30% too narrow, by our tests."], "caution": "Some of these results are doubtful; see the notes after them.", "values": {"host_band_gap_eV": 2.7, "stable_charges": [1, 0], "transition_levels": [{"charges": "+1/0", "above_valence_band_eV": 2.67, "below_conduction_band_eV": 0.03, "kind": "shallow donor"}]}, "structure": {"cell": {"a": 6.831, "b": 5.943, "c": 5.486}, "sites": [["Mg", "4b", 0.2492, 0.167, 0], ["In", "2a", 0, 0.3351, 0.4989], ["Sb", "2a", 0, 0.6701, 0.9952], ["N", "2a", 0, 0.349, 0.1022], ["N", "2a", 0, 0.6779, 0.632], ["N", "4b", 0.2355, 0.8337, 0.1177]], "relaxed_in": "r²SCAN", "starting_structure": "a calculated one from the Alexandria database"}, "ground_state": {"method": "r²SCAN", "program": "our DFT code", "energy_above_hull_meV_per_atom": 7, "magnetic_order": "none"}, "notes_on_the_results": {"notes": ["VASP then ran DD-RSH-CAM on two of the defect's structures and on the perfect cell, with the atoms held. Those are the states that were stable in r²SCAN or might become so, and the hybrid hasn't tested any other charge. The valence-band top is the perfect cell's highest level, moved by r²SCAN's step from its k-point to the true top, and the gap of 2.7 eV is DD-RSH-CAM's by our DFT code. These values leave out spin–orbit coupling, which hardly changes the ground state's gap. DD-RSH-CAM's share of exact exchange falls from 100% at short range to 18% at long range, which is the inverse of the crystal's electronic permittivity, and is half way between at 0.4 Å.", "As the Fermi level rises through the gap, the defect's charge goes from +1 to 0. (+1/0) is shallow: no deeper state of its electron was found, and a hydrogen-like model with a calculated band mass of 0.18 free-electron masses binds it by roughly 0.028 eV. No negative state was found to be stable in the gap.", "Counting from the valence-band top, the study from r²SCAN's energies, in HSE06's gap of 2.2 eV, has (+1/0) shallow, about 0.028 eV from the conduction-band bottom by a hydrogen-like model.", "At a charge of +1, it has 4 N at 2.13 to 2.16 Å, where Mg had 4 N at 2.09 Å.", "In DD-RSH-CAM some of the charge is in a band at a charge of 0, so that state is left out.", "At a charge of −1 the extra electrons spread widely from each of the search's usual starting structures that settled in PBEsol, whose conduction band lies too low. So four distorted starting structures were relaxed again at a k-point where that band lies 0.92 eV higher. None gave a settled structure with those electrons localised in the gap. A DX centre isn't ruled out.", "These further numbers aren't settled. A state at a charge of 0 isn't counted, since some of the charge is in a band. If it is counted, then by DD-RSH-CAM's own states, at +1 and 0, (+1/0) lies 0.47 eV inside the conduction band. The energy of so spread an electron depends on the cell. At its one k-point, the perfect crystal's lowest empty level lies 1.06 eV above the conduction-band bottom, and the electron gains up to 0.34 eV by exchange with itself."]}, "run_times": {"this_property": ["Our DFT code, r²SCAN DFPT permittivity and Born charges with their ground state (16 atoms, 72 k-points, 336-point k-mesh for the density and further k-points of its own for the field's response): 92 s on 16 vCPUs (AMD EPYC).", "Our DFT code, RPA@r²SCAN dielectric matrix at one q-point with its ground state (16 atoms, 2 k-points, 929 empty bands, 150 eV screening cutoff): 16 s on 16 vCPUs (AMD EPYC).", "Our DFT code, DD-RSH-CAM single point (16 atoms, 54 k-points): 46 s on 16 vCPUs (AMD EPYC).", "Our DFT code, r²SCAN single point (16 atoms, 48 k-points): 11 s on 4 vCPUs (AMD EPYC).", "Our DFT code, HSE06 single point (16 atoms, 54 k-points): 61 s on 16 vCPUs (AMD EPYC).", "Our DFT code, r²SCAN single point with band energies (16 atoms, 108 k-points, bands at 4 k-points): 18 s on 4 vCPUs (AMD EPYC).", "Our DFT code, r²SCAN DFPT Γ-point phonons, permittivity and Born charges with their ground state (16 atoms, 72 k-points, 336-point k-mesh for the density and further k-points of its own for the field's response): 2.9 min on 16 vCPUs (AMD EPYC).", "pydefect, finite-size charge corrections, 10 runs: 2 to 3 s each on 4 vCPUs, summing to 23 s.", "Its runs, timed or not, include those on the perfect crystal, and the semilocal search for the defect's structures."]}}